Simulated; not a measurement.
{"formula": "La2Rh3Sn5", "space_group": "Cmc2_1", "property": "Mössbauer parameters", "of": {"nucleus": "119Sn"}, "method": {"name": "r²SCAN", "program": "dft", "known_error": "In our tests its isomer shifts missed 27 measured ones by 0.12 mm/s on average, and its splittings were typically a quarter off, and too large for tin(II)."}, "notes": ["The parameters are for atoms at rest. Velocities are for the γ ray of 23.87 keV. The splitting has the sign of eQVzz, for the excited level's tabulated quadrupole moment Q of −132 mb (Stone, IAEA, INDC(NDS)-0833, 2021). A site's number counts its element's sites in the structure's order.", "The isomer shift is against CaSnO₃ or SnO₂, from the density at the nucleus by a straight line that is fitted to the measured shifts of 27 sites. How well it ranks similar crystals hasn't been tested.", "Spin–orbit coupling is left out, which can move the gradients at and beside Sn. In our tests it moved some heavy elements' by next to nothing, and Bi's in Bi₂Se₃ by over half."], "structure": {"cell": {"a": 4.547, "b": 26.775, "c": 7.322}, "sites": [["La", "4a", 0, 0.0261, 0], ["La", "4a", 0, 0.3276, 0.0335], ["Rh", "4a", 0, 0.1065, 0.7529], ["Rh", "4a", 0, 0.2766, 0.543], ["Rh", "4a", 0, 0.4478, 0.7828], ["Sn", "4a", 0, 0.0957, 0.3806], ["Sn", "4a", 0, 0.2057, 0.8349], ["Sn", "4a", 0, 0.2108, 0.2498], ["Sn", "4a", 0, 0.3771, 0.5021], ["Sn", "4a", 0, 0.4512, 0.1629]], "relaxed_in": "r²SCAN", "starting_structure": "a calculated one from the Alexandria database"}, "values": {"sites": {"Sn1": {"isomer_shift_mm_per_s": 2.0, "quadrupole_splitting_mm_per_s": -1.79, "Vzz_1e21_V_per_m2": 21.6, "asymmetry": 0.12, "Vzz_axis": "at 87° to its shortest bond (to Rh)"}, "Sn2": {"isomer_shift_mm_per_s": 1.83, "quadrupole_splitting_mm_per_s": -0.7, "Vzz_1e21_V_per_m2": 7.9, "asymmetry": 0.63, "Vzz_axis": "towards a neighbouring Rh"}, "Sn3": {"isomer_shift_mm_per_s": 1.96, "quadrupole_splitting_mm_per_s": -1.0, "Vzz_1e21_V_per_m2": 11.9, "asymmetry": 0.26, "Vzz_axis": "at 89° to its shortest bond (to Rh)"}, "Sn4": {"isomer_shift_mm_per_s": 1.99, "quadrupole_splitting_mm_per_s": 1.21, "Vzz_1e21_V_per_m2": -14.5, "asymmetry": 0.18, "Vzz_axis": "at 22° to its shortest bond (to Rh)"}, "Sn5": {"isomer_shift_mm_per_s": 1.81, "quadrupole_splitting_mm_per_s": -0.32, "Vzz_1e21_V_per_m2": 3.84, "asymmetry": 0.16, "Vzz_axis": "at 17° to its shortest bond (to Rh)"}}, "mean_isomer_shift_mm_per_s": 1.92}, "ground_state": {"method": "r²SCAN", "program": "dft", "energy_above_hull_meV_per_atom": 13, "magnetic_order": "none"}, "notes_on_the_results": {"notes": ["By Löwdin's projections, Sn1's valence shell holds 1.39 s and 2.62 p electrons, of which the p orbital along the axis of Vzz holds 0.74 electrons, and the two across it 0.94 each on average; Sn3's valence shell holds 1.38 s and 2.62 p electrons, of which the p orbital along the axis of Vzz holds 0.80 electrons, and the two across it 0.91 each on average; Sn4's valence shell holds 1.44 s and 2.55 p electrons, of which the p orbital along the axis of Vzz holds 0.94 electrons, and the two across it 0.81 each on average. These counts move charge from anions to cations, so they compare only between sites with like neighbours, and to about 0.03 electron. In our tests an imbalance of under 0.2 electron followed the gradient poorly. In a few test crystals an s electron was worth about +3.6 mm/s of shift, and a p electron −0.4.", "The remaining notes are on the crystal's structure and ground state.", "The crystal lies 13 meV per atom above another structure of this formula, a measured one (COD 1523037) in space group Ibam."]}, "run_times": {"this_property": ["r²SCAN single point with electric field gradients, 2 runs (20 atoms): 50 s (288 k-points) and 1.7 min (450 k-points) on 16 vCPUs (Intel Xeon).", "r²SCAN single point (20 atoms, 288 k-points): 76 s on 16 vCPUs (Intel Xeon).", "Together these used 61 vCPU-minutes."]}}